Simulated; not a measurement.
{"formula": "Cr2Rh9Cu", "space_group": "P4/mmm", "property": "magnetic ground state among collinear orders", "method": {"name": "r²SCAN", "program": "dft", "known_error": "On metals of V to Ni other than oxides and halides in our tests, it told rightly whether a magnet has a net moment or is an antiferromagnet in 82 of 96, made strong magnets' net moments 14% too large on average, and gave moments to 13 of 22 that have no magnetic order. Its competing phases and elements may have used any of our builds. Put on one zero, their energies agreed within 0.13 meV per atom in nine of ten, but about one magnetic run in fifty ended in another state."}, "notes": ["The moments are spins alone, and a site's is that within a sphere whose radius is about 0.4 of its atom's shortest bond.", "r²SCAN puts the magnetic metals Cr, Fe and Co too low in energy beside many of their compounds, so one that has been made can seem unstable, most of all where that element is among its competing phases.", "Plain r²SCAN's moments in the antiferromagnetic metals that we tested were about right where the measured ones are large, but 1 to 2 μB too high where those are about 2 μB or less. Plain r²SCAN also gives moments, small or large, to many metals that have no magnetic order."], "caution": "Some of these results are doubtful; see the notes after them.", "structure": {"cell": {"a": 3.774, "c": 11.331}, "sites": [["Cr", "2g", 0, 0, 0.3297], ["Rh", "1c", 0.5, 0.5, 0], ["Rh", "2e", 0, 0.5, 0.5], ["Rh", "2h", 0.5, 0.5, 0.3346], ["Rh", "4i", 0, 0.5, 0.1679], ["Cu", "1a", 0, 0, 0]], "relaxed_in": "r²SCAN", "starting_structure": "a calculated one from the Alexandria database"}, "values": {"magnetic_order": "antiferromagnetic", "kind_of_order_is_decided_in_this_method": true, "net_moment_μB_per_formula_unit": 0.0, "site_moments_μB": {"Cr": [2.59, -2.59]}, "list_of_orders": [{"order": "the ground state's order (spins opposed in all of the Cr–Cr pairs at 3.77 Å, all at 3.86 Å and all at 7.47 Å)", "energy_meV_per_magnetic_atom": -14.7}, {"order": "spins opposed in none of the Cr–Cr pairs at 3.77 Å, none at 3.86 Å and all at 7.47 Å", "energy_meV_per_magnetic_atom": -12.9}, {"order": "spins opposed in all of the Cr–Cr pairs at 3.77 Å, all at 3.86 Å and none at 7.47 Å", "energy_meV_per_magnetic_atom": -8.3}, {"order": "parallel spins", "energy_meV_per_magnetic_atom": 0}]}, "ground_state": {"method": "r²SCAN", "program": "dft", "energy_above_hull_meV_per_atom": 19}, "notes_on_the_results": {"notes": ["By their coarse meshes of k-points, the list's energies can be several meV off.", "Spins are opposed in all of the Cr–Cr pairs at 3.77 Å and in all at 3.86 Å.", "This is the lowest state found from 14 collinear starts. The list's distances and energies, per Cr, are from rougher runs with fewer k-points, on the structure relaxed from parallel spins. With the full k-points, and relaxed only where that promised a gain, this state lies 20 meV per Cr below parallel spins. Relaxing this order promised next to no gain, so its structure is the one to which the parallel start relaxed. The list leaves out further states, from +26 up."]}}